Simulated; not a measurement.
{"formula": "Rb3GaO3", "space_group": "C2/m", "property": "relaxed structure and formation energy", "method": {"name": "r²SCAN", "program": "dft", "known_error": "On oxides and halides in our tests, it missed measured formation enthalpies by 0.07 eV per atom and volumes by 1% on average. Its competing phases and elements may have used one too. Put on one zero, their energies agreed within 0.13 meV per atom in nine of ten, but about one magnetic run in fifty ended in another state."}, "notes": ["A learned potential took the relaxation's first steps, and DFT finished it. No distortion of lower symmetry was looked for, except any that an order of spins or orbitals brings, so the crystal may be unstable against one.", "The hull is built from a list of measured and predicted phases of these elements, in the same method. Most of those were relaxed by a learned potential and then loosely by DFT, which in a few left the potential's cell as it was.", "A label such as Rb1 counts that element's sites, in the structure's order.", "The formation energy is relative to bcc Rb, α-Ga and O₂ molecules.", "The gap in r²SCAN is typically 20 to 30% too narrow, by our tests."], "caution": "Some of these results are doubtful; see the notes after them.", "structure": {"cell": {"a": 7.403, "b": 11.461, "c": 6.795, "beta": 103.7}, "sites": [["Rb", "4g", 0, 0.1935, 0], ["Rb", "4h", 0, 0.2624, 0.5], ["Rb", "4i", 0.3719, 0, 0.1539], ["Ga", "4i", 0.1644, 0, 0.6483], ["O", "4i", 0.097, 0, 0.356], ["O", "8j", 0.2163, 0.368, 0.2342]], "relaxed_in": "r²SCAN", "before_relaxation": {"source": "a calculated one from the Materials Project", "space_group": "C2/m", "cell": {"a": 7.414, "b": 11.463, "c": 6.805, "beta": 103.65}, "sites": [["Rb", "4g", 0, 0.1939, 0], ["Rb", "4h", 0, 0.262, 0.5], ["Rb", "4i", 0.3712, 0, 0.1537], ["Ga", "4i", 0.1649, 0, 0.6486], ["O", "4i", 0.097, 0, 0.356], ["O", "8j", 0.2156, 0.3676, 0.2339]]}}, "values": {"formation_energy_eV_per_atom": -1.721, "energy_above_hull_meV_per_atom": 0, "cohesive_energy_eV_per_atom": 3.66, "band_gap_eV": 3.15, "gap_is_direct": true, "least_direct_gap_eV": 3.15, "density_g_per_cm3": 4.44, "volume_Å3_per_atom": 20.0, "magnetic_order": "none", "dimensions_of_bonding": 3, "is_polar": false, "nearest_neighbours_Å": {"Ga–O": 1.84, "Rb–O": 2.71}, "neighbours": {"Rb1": "6 O (2 at 2.81, 2 at 3.00 and 2 at 3.23 Å)", "Rb2": "6 O (2 at 2.85, 2 at 2.94 and 2 at 3.29 Å)", "Rb3": "5 O (1 at 2.71, 2 at 2.90 and 2 at 2.98 Å)", "Ga": "4 O (2 at 1.84 and 2 at 1.93 Å) [GaO₄ tetrahedron, angles 88 to 115°]", "O1": "2 Ga at 1.93 Å (92° apart) and 5 Rb (1 at 2.71, 2 at 3.23 and 2 at 3.29 Å)", "O2": "1 Ga at 1.84 Å and 6 Rb at 2.81 to 3.00 Å"}, "shortest_distances_of_other_pairs_Å": {"Ga–Ga": 2.77, "Rb–Rb": 3.14, "Rb–Ga": 3.31}, "lowest_mixture_of_other_formulas": [{"formula": "Rb4Ga2O5", "space_group": "C2/c", "share_of_atoms": 0.524, "formation_energy_eV_per_atom": -1.825, "structure_is_by_analogy": true}, {"formula": "Rb5GaO4", "space_group": "Pbca", "share_of_atoms": 0.476, "formation_energy_eV_per_atom": -1.544, "structure_is_from": "the Materials Project"}], "energy_above_that_mixture_meV_per_atom": -30}, "notes_on_the_results": {"notes": ["Through its 4 O, Ga shares an edge with 1 Ga. That count leaves out Rb.", "Another structure of this formula, one built by analogy with a form of Rb₃TlO₃, in space group P2_1/c, is level with the crystal, and has nearly the same volume.", "The relaxed crystal is itself among the listed phases, one from the Materials Project, and the Materials Project or the COD lists a sample in its space group.", "No moments survive from a start with parallel spins.", "The band gap is direct, at Γ."]}, "run_times": {"relaxation_and_ground_state": ["r²SCAN single point, 2 runs (14 atoms): 9 s (36 k-points, spin-polarised) and 23 s (150 k-points) on 4 vCPUs.", "r²SCAN relaxation (14 atoms, 36 k-points, 4 steps): 26 s on 4 vCPUs (Intel Xeon Platinum 8175M).", "r²SCAN single point with band energies, 2 runs (14 atoms, 36 k-points): 7 s (bands at 5 k-points) and 19 s (bands at 64 k-points) on 4 vCPUs.", "Together these used 5.6 vCPU-minutes."]}}